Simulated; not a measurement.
{"formula": "Zr3O3N2", "space_group": "Cm", "property": "dielectric response", "method": {"name": "r²SCAN perturbation theory, at 0 K", "program": "dft", "known_error": "In our tests against measurements, in r²SCAN, electronic permittivities over 5, in transition metals' compounds, were typically 16% too high (12 crystals), and static ones under 20 in those compounds were 13% off (10, mostly measured at room temperature)."}, "notes": ["The indices and the reflectance, at normal incidence, hold well below the gap and above the vibrations, and the polarisability is by Clausius and Mossotti's relation. A single permittivity is a mean over directions, and the single index and the reflectance follow from the mean electronic permittivity. The principal indices are listed lowest first, and the birefringence is their spread.", "Tensors have x along a and y in the plane of a and b, and a Born tensor is that of the atom at its site's listed position, with a row for each direction of the field. An element's sites are numbered in the structure's order.", "The listed frequencies are harmonic, at Γ and transverse, with each degenerate set given once. Stability away from Γ wasn't calculated.", "The static permittivity is for a cell that keeps its shape, so it leaves out any part from a piezoelectric strain.", "The remaining notes are on the crystal's structure and ground state.", "The gap in r²SCAN is typically 20 to 30% too narrow, by our tests."], "structure": {"cell": {"a": 10.598, "b": 4.053, "c": 10.655, "beta": 90.39}, "sites": [["Zr", "2a", 0, 0, 0], ["Zr", "2a", 0.0025, 0, 0.3707], ["Zr", "2a", 0.0472, 0, 0.6823], ["Zr", "2a", 0.665, 0, 0.1903], ["Zr", "2a", 0.7147, 0, 0.4939], ["Zr", "2a", 0.7172, 0, 0.8711], ["O", "2a", 0.5504, 0, 0.0058], ["O", "2a", 0.6103, 0, 0.6866], ["O", "2a", 0.8093, 0, 0.0461], ["O", "2a", 0.8124, 0, 0.3188], ["O", "2a", 0.8975, 0, 0.8156], ["O", "2a", 0.9018, 0, 0.5502], ["N", "2a", 0.0934, 0, 0.1784], ["N", "2a", 0.153, 0, 0.8607], ["N", "2a", 0.1578, 0, 0.5159], ["N", "2a", 0.5596, 0, 0.3595]], "relaxed_in": "r²SCAN", "starting_structure": "a calculated one from the Materials Project"}, "values": {"static_permittivity": 19.3, "electronic_permittivity": 5.42, "ionic_permittivity": 13.9, "refractive_index": 2.33, "principal_refractive_indices": [2.202, 2.324, 2.448], "birefringence": 0.246, "reflectance_below_the_gap": 0.159, "electronic_polarisability_Å3_per_formula_unit": 16.3, "static_permittivity_tensor": [[13.5, 0, 0.4], [0, 19.5, 0], [0.4, 0, 25.0]], "electronic_permittivity_tensor": [[4.85, 0, 0.04], [0, 5.99, 0], [0.04, 0, 5.4]], "born_charges_e": [{"site": "Zr1", "mean": 5.22, "tensor": [[5.28, 0, 0.4], [0, 4.75, 0], [0.23, 0, 5.62]]}, {"site": "Zr2", "mean": 5.02, "tensor": [[4.85, 0, -0.2], [0, 5.7, 0], [-0.06, 0, 4.5]]}, {"site": "Zr3", "mean": 5.39, "tensor": [[4.47, 0, -0.05], [0, 4.4, 0], [-0.14, 0, 7.3]]}, {"site": "Zr4", "mean": 4.94, "tensor": [[3.95, 0, -0.21], [0, 5.34, 0], [-0.47, 0, 5.54]]}, {"site": "Zr5", "mean": 4.99, "tensor": [[5.12, 0, 0.06], [0, 5.73, 0], [0.52, 0, 4.13]]}, {"site": "Zr6", "mean": 5.15, "tensor": [[5.22, 0, 0.36], [0, 5.76, 0], [0.26, 0, 4.46]]}, {"site": "O1", "mean": -2.81, "tensor": [[-1.85, 0, 0.01], [0, -4.14, 0], [0.09, 0, -2.45]]}, {"site": "O2", "mean": -2.77, "tensor": [[-1.42, 0, -0.14], [0, -3.86, 0], [-0.1, 0, -3.02]]}, {"site": "O3", "mean": -2.76, "tensor": [[-4.05, 0, 0.36], [0, -1.04, 0], [0.6, 0, -3.18]]}, {"site": "O4", "mean": -2.57, "tensor": [[-4.24, 0, -0.55], [0, -0.81, 0], [-0.65, 0, -2.66]]}, {"site": "O5", "mean": -2.81, "tensor": [[-4.29, 0, 0.55], [0, -0.94, 0], [0.89, 0, -3.2]]}, {"site": "O6", "mean": -2.81, "tensor": [[-4.32, 0, -0.63], [0, -1.0, 0], [-1.04, 0, -3.12]]}, {"site": "N1", "mean": -3.47, "tensor": [[-1.73, 0, -0.28], [0, -4.7, 0], [-0.36, 0, -3.97]]}, {"site": "N2", "mean": -3.59, "tensor": [[-2.43, 0, -0.1], [0, -4.88, 0], [0.12, 0, -3.47]]}, {"site": "N3", "mean": -3.57, "tensor": [[-2.28, 0, 0.31], [0, -5.07, 0], [0.19, 0, -3.36]]}, {"site": "N4", "mean": -3.55, "tensor": [[-2.3, 0, 0.11], [0, -5.24, 0], [-0.07, 0, -3.12]]}], "infrared_active_frequencies_cm-1": [115, 119, 123, 130, 141, 167, 173, 176, 181, 195, 206, 210, 228, 230, 235, 246, 272, 280, 295, 311, 330, 341, 368, 380, 401, 418, 433, 463, 476, 478, 487, 490, 510, 510, 534, 560, 569, 586, 604, 628, 641, 658, 695, 717, 728], "permittivity_that_each_adds": [0.0, 0.13, 0.01, 0.01, 0.08, 0.24, 0.05, 0.0, 0.0, 0.23, 0.0, 0.0, 0.03, 0.02, 0.02, 0.32, 0.08, 0.51, 3.39, 0.39, 1.09, 0.4, 0.61, 0.0, 0.15, 0.53, 3.79, 0.04, 0.11, 0.07, 0.5, 0.49, 0.06, 0.05, 0.21, 0.01, 0.02, 0.09, 0.01, 0.02, 0.0, 0.05, 0.01, 0.06, 0.02], "other_optical_frequencies_cm-1": [], "highest_polar_longitudinal_frequency_cm-1": 796}, "ground_state": {"method": "r²SCAN", "program": "dft", "energy_above_hull_meV_per_atom": 3, "magnetic_order": "none"}, "notes_on_the_results": {"notes": ["Of the 13.9 that the ions add to the mean permittivity, 3.79 comes from the vibration at 433 cm⁻¹ (kinetic energy 48% N, 39% O and 13% Zr) and 3.39 from that at 295 cm⁻¹ (65% O and 27% Zr). The lowest vibration that adds 0.1 or more is at 119 cm⁻¹ (81% Zr and 11% O), and adds 0.13. The polar vibrations' mean frequency, weighted by what each adds and taken over inverse squares, is 319 cm⁻¹.", "The lowest optical vibration's kinetic energy is 77% Zr and 19% O, and the highest one's 59% O and 37% N."]}, "run_times": {"this_property": ["r²SCAN DFPT Γ-point phonons, permittivity and Born charges with their ground state (16 atoms, 48 k-points, 256-point k-mesh for the field's response in a reduced basis): 19 min on 16 vCPUs (Intel Xeon)."]}}